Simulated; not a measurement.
{"formula": "Y3ScTe6", "space_group": "R-3", "property": "relaxed structure and formation energy", "method": {"name": "r²SCAN+rVV10", "program": "dft"}, "notes": ["A learned potential took the relaxation's first steps, and DFT finished it. No distortion of lower symmetry was looked for, except any that an order of spins or orbitals brings, so the crystal may be unstable against one.", "The values with spin–orbit coupling rest on a further run, with no atom moved. All the others leave it out.", "The hull is built from a list of measured and predicted phases of these elements, in the same method. Most of those were relaxed by a learned potential and then loosely by DFT, which in a few left the potential's cell as it was.", "In our tests the cohesive energies of 22 transition metals missed by 0.4 eV per atom on average, and a compound carries its elements' errors in proportion.", "A label such as Sc1 counts that element's sites, in the structure's order.", "The formation energy is relative to hcp Y (ferromagnetic in r²SCAN+rVV10, unlike the real metal; the moments lower that metal by about 40 meV per Y atom), hcp Sc (ferromagnetic in r²SCAN+rVV10, unlike the real metal; the moments lower that metal by about 40 meV per Sc atom) and trigonal Te.", "Our list of phases has no other structure of this formula, so none was compared.", "The gap in r²SCAN+rVV10 is typically 20 to 30% too narrow, by our tests.", "With spin–orbit coupling a gap in r²SCAN+rVV10 is usually too narrow, so it needn't be nearer the real one than the gap without."], "caution": "Some of these results are doubtful; see the notes after them.", "structure": {"cell": {"a": 12.541, "c": 15.215}, "sites": [["Y", "18f", 0.0574, 0.275, 0.2001], ["Sc", "3a", 0, 0, 0], ["Sc", "3b", 0, 0, 0.5], ["Te", "18f", 0.0136, 0.2007, 0.3939], ["Te", "18f", 0.0343, 0.1948, 0.8826]], "relaxed_in": "r²SCAN+rVV10", "before_relaxation": {"source": "a calculated one from the Alexandria database", "space_group": "R-3", "cell": {"a": 12.629, "c": 15.321}, "sites": [["Y", "18f", 0.0576, 0.2754, 0.2], ["Sc", "3a", 0, 0, 0], ["Sc", "3b", 0, 0, 0.5], ["Te", "18f", 0.0149, 0.2015, 0.3944], ["Te", "18f", 0.0345, 0.1947, 0.8821]]}}, "values": {"formation_energy_eV_per_atom": -1.54, "energy_above_hull_meV_per_atom": 84, "cohesive_energy_eV_per_atom": 4.77, "band_gap_eV": 1.63, "gap_is_direct": true, "least_direct_gap_eV": 1.63, "density_g_per_cm3": 5.18, "volume_Å3_per_atom": 34.54, "magnetic_order": "none", "formation_energy_with_spin_orbit_eV_per_atom": -1.531, "band_gap_with_spin_orbit_eV": 1.39, "least_direct_gap_with_spin_orbit_eV": 1.39, "dimensions_of_bonding": 3, "is_polar": false, "nearest_neighbours_Å": {"Sc–Te": 2.88, "Y–Te": 3.02}, "neighbours": {"Y": "6 Te at 3.02 to 3.15 Å", "Sc1": "6 Te at 2.88 Å [ScTe₆ octahedron, angles 86 to 94°]", "Sc2": "6 Te at 2.92 Å [ScTe₆ octahedron]", "Te1": "1 Sc at 2.92 Å and 3 Y (1 at 3.06, 1 at 3.09 and 1 at 3.15 Å)", "Te2": "1 Sc at 2.88 Å and 3 Y (1 at 3.02, 1 at 3.06 and 1 at 3.15 Å)"}, "lowest_mixture_of_other_formulas": [{"formula": "Y2Te3", "space_group": "Fddd", "share_of_atoms": 0.75, "formation_energy_eV_per_atom": -1.685, "structure_is_from": "the Materials Project"}, {"formula": "Sc2Te3", "space_group": "Fddd", "share_of_atoms": 0.25, "formation_energy_eV_per_atom": -1.442, "structure_is_from": "the Materials Project"}], "energy_above_that_mixture_meV_per_atom": 84}, "notes_on_the_results": {"notes": ["Through its 6 Te, Y shares edges with 4 Y and 2 Sc, and corners with 4 Y (Y–Te–Y 125 to 128°) and 2 Sc. Through its 6 Te, each Sc shares edges with 6 Y, and corners with 6 Y.", "No moments survive from a start with parallel spins.", "The band gap is direct, at Γ. The conduction bands are as low at a point near k = (0.34, −0.16, 0.13), to within 0.01 eV. Here k is in the reciprocal axes of the conventional cell.", "Its band edges weren't searched for again with spin–orbit coupling, so its gap with that may be too wide."], "on_the_method": {"known_error": "On compounds with a large volume per atom in our tests, it missed measured formation enthalpies by 0.06 eV per atom and volumes by 1.7% on average. Its competing phases and elements may have used any of our builds. Put on one zero, their energies agreed within 0.13 meV per atom in nine of ten, but about one magnetic run in fifty ended in another state."}}, "run_times": {"relaxation_and_ground_state": ["The learned potential PET-MAD, first guess at the structure, which DFT may not use (20 atoms): 10 s on 4 vCPUs (AMD EPYC).", "r²SCAN+rVV10 single point, 2 runs (20 atoms): 9 s (54 k-points) and 13 s (3×3×3 k-mesh, spin-polarised) on 16 vCPUs (AMD EPYC).", "r²SCAN+rVV10 single point (20 atoms, 3×3×3 k-mesh): 16 s on 4 vCPUs (AMD EPYC).", "r²SCAN+rVV10 relaxation (20 atoms, 3×3×3 k-mesh, 6 steps): 15 s on 16 vCPUs (AMD EPYC).", "r²SCAN+rVV10 single point with band energies, 5 runs (20 atoms, 3×3×3 k-mesh): from 9 s (bands at 14 k-points) to 27 s (bands at 39 k-points) on 16 vCPUs (AMD EPYC), summing to 74 s.", "r²SCAN+rVV10+SOC single point with band energies (20 atoms, 3×3×3 k-mesh, bands at 8 k-points): 26 s on 16 vCPUs (AMD EPYC).", "Together these used 38 vCPU-minutes."]}}